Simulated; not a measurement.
{"formula": "CoP3", "space_group": "Im-3", "property": "relaxed structure and ground state", "method": {"name": "r²SCAN0", "program": "dft", "in_general": "The crystal is relaxed with density functional theory in a plane-wave PAW code, using r²SCAN0, a hybrid of r²SCAN with a quarter of exact exchange, with spin. DFT starts from a learned potential's guess (PET-MAD or PET-OMat) where that lies near the starting structure, and from the starting structure too where the guess goes far. A few collinear magnetic orders are tried wherever a moment survives, and the relaxation keeps the starting symmetry unless such an order lowers it. All this is at 0 K, for perfectly ordered crystals, without zero-point energy, spin–orbit coupling, a Hubbard U or long-range dispersion forces. Here r²SCAN relaxes each crystal first and searches its magnetic orders. r²SCAN0 then relaxes it again on a coarser k-mesh, and its energy is corrected to the usual mesh by the change that r²SCAN shows between the two. In HSE06, where we tested it, that leaves an error of about 2 meV per atom in an insulator, and up to 20 in a metal. Where both functionals give a crystal no moments and a gap of over 0.15 eV, and r²SCAN shows that the coarser mesh displaces its structure, that is corrected in the same way.", "caveats": ["The hcp Co that was compared keeps the crystal's symmetry. In our tests in HSE06, a state of its d orbitals with lower symmetry lay up to 0.11 eV per atom below that, though still above fcc Co.", "If this gap lies between the filled and the empty d levels of Co, a hybrid may overstate it, since in pyrite HSE06 sets such levels over 1 eV farther apart than GW does (Zhang and Jiang, 2021, Front. Chem. 9, 747972)."]}, "notes": ["The hcp Co that was compared keeps the crystal's symmetry. In our tests in HSE06, a state of its d orbitals with lower symmetry lay up to 0.11 eV per atom below that, though still above fcc Co."], "structure": {"cell": {"a": 7.647}, "sites": [["Co", "8c", 0.25, 0.25, 0.25], ["P", "24g", 0, 0.1447, 0.3491]], "relaxed_in": "r²SCAN0", "starting_structure": "a measured one from the Crystallography Open Database", "before_relaxation": {"space_group": "Im-3", "cell": {"a": 7.711}, "sites": [["Co", "8c", 0.25, 0.25, 0.25], ["P", "24g", 0, 0.1451, 0.349]]}}, "values": {"volume_Å3_per_atom": 13.97, "density_g_per_cm3": 4.51, "formation_energy_eV_per_atom": -0.424, "band_gap_eV": 0.79, "least_direct_gap_eV": 1.28, "magnetic_order": "none"}, "measured": ["Measured at an unlisted temperature: a = 7.711 Å (Jeitschko et al., Zeitschrift für anorganische und allgemeine Chemie 626, 1112, 2000; COD 1526482). The relaxed volume is 2.5% smaller. In the measured cell, the relaxed fractional coordinates put every atom within 0.01 Å of its measured place."], "notes_on_the_results": {"notes": ["Relaxed CoP₃: space group Im-3, 16 atoms in the primitive cell, 13.97 Å³ per atom, 4.51 g/cm³", "Neighbours: Co has 6 P at 2.21 Å [CoP₆ octahedron, angles 84 to 96°]. P has 2 Co at 2.21 Å and 2 P at 2.21 and 2.31 Å. The shortest Co–Co distance is 3.82 Å.", "Formation energy: −0.424 eV per atom, from hcp Co (space group P6_3/mmc, antiferromagnetic in the lowest state that our search found in r²SCAN0, unlike the real metal) and black P (space group Cmce; measured enthalpies start from red P or else from white P, which lies higher).", "Magnetism: no moments. No lower state with moments came from a search in r²SCAN, or from a start with high spins in r²SCAN0.", "r²SCAN had relaxed the crystal to 14.21 Å³ per atom.", "Band gap (r²SCAN0): 0.79 eV, indirect, from Γ to H. The least direct gap is 1.28 eV, at Γ. If this gap lies between the filled and the empty d levels of Co, a hybrid may overstate it, since in pyrite HSE06 sets such levels over 1 eV farther apart than GW does (Zhang and Jiang, 2021, Front. Chem. 9, 747972). On this structure r²SCAN has no gap."]}, "run_times": {"this_calculation": ["r²SCAN single point, 7 runs (16 atoms): from 3 s (4×4×4 k-mesh) to 40 s (6×6×6 k-mesh, spin-polarised, light settings) on 4 vCPUs, summing to 95 s.", "r²SCAN relaxation (16 atoms, 6×6×6 k-mesh, 4 steps): 15 s on 4 vCPUs (AMD EPYC 9R45).", "r²SCAN0 single point, 4 runs (16 atoms, 4×4×4 k-mesh): from 38 s to 78 s (spin-polarised) on 16 vCPUs (AMD EPYC), summing to 3.5 min.", "r²SCAN0 relaxation (16 atoms, 4×4×4 k-mesh, 4 steps): 2.6 min on 16 vCPUs (Intel Xeon).", "r²SCAN single point with band energies, 2 runs (16 atoms, 6×6×6 k-mesh): 9 s (bands at 57 k-points) and 16 s (bands at 213 k-points) on 16 vCPUs (Intel Xeon).", "r²SCAN single point with band energies (16 atoms, 6×6×6 k-mesh, bands at 4 k-points): 11 s on 4 vCPUs (AMD EPYC).", "r²SCAN0 single point with band energies (16 atoms, 4×4×4 k-mesh, bands at 1 k-point): 46 s on 16 vCPUs (AMD EPYC).", "Together these used 2.1 vCPU-hours."]}}